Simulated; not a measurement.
{"formula": "TiSnO3", "space_group": "P2_1/m", "property": "point defect", "of": {"defect": "Sn vacancy"}, "method": {"name": "r²SCAN+rVV10 supercell at one k-point, searched from several starting structures in PBEsol, corrected for its size, and set against HSE06's band edges", "program": "VASP 6.6.1, with our DFT code for the band edges and the permittivity, and pydefect 0.10.1 for the correction"}, "notes": ["Charges from +2 to −2 were calculated, in a supercell of 60 atoms whose images lie 9.6 Å apart. There, at one mean-value k-point, away from Γ, VASP relaxed 21 defect structures with PBEsol, and then, with r²SCAN+rVV10, the best at each charge that the defect held. A relaxation stops, often at its first step in the second functional, once it is predicted to gain under 4 meV more in the first or 8 meV in the second, and that gain is counted. One that runs out of steps may have up to 50 meV left. The size correction (after Kumagai and Oba) uses a static permittivity of 11 to 38 by axis.", "At a charge of 0 or above, the vacancy's holes can bond the anions around it in many ways. So further starting structures brought those anions together, or moved one towards the empty site. The most promising new structures, if any, were also relaxed in r²SCAN+rVV10, and count where it finds them clearly lower. A still lower one isn't ruled out.", "In such a compound of Ti, HSE06's gap may be too wide as well as too narrow, and the levels' depths err with it. The edges' error also passes into the formation energies of charged states, and of those with a shallow or localised carrier.", "The remaining notes are on the crystal's structure and ground state.", "The gap in r²SCAN+rVV10 is typically 20 to 30% too narrow, by our tests."], "caution": "Some of these results are doubtful; see the notes after them.", "values": {"host_band_gap_eV": 3.09, "stable_charges": [0, -2], "further_charges_may_be_stable": true, "transition_levels": [{"charges": "0/-2", "above_valence_band_eV": 0.82, "below_conduction_band_eV": 2.27}], "formation_energy_with_fermi_level_at_valence_band_top_eV": {"0": 2.62, "-2": 4.26}, "formation_energy_with_fermi_level_in_mid_gap_eV": 1.17, "growth_for_these_energies": {"favours_the_defect": "most", "chemical_potentials_from_elements_at_0_K_eV": {"Sn": 0.0}, "in_equilibrium_with": ["the phases into which the crystal would decompose, in its place", "elemental Sn"]}}, "structure": {"cell": {"a": 6.151, "b": 3.658, "c": 6.702, "beta": 111.4}, "sites": [["Ti", "2e", 0.0178, 0.25, 0.1936], ["Sn", "2e", 0.4196, 0.25, 0.7225], ["O", "2e", 0.0532, 0.25, 0.902], ["O", "2e", 0.3091, 0.25, 0.3865], ["O", "2e", 0.8059, 0.25, 0.3269]], "relaxed_in": "r²SCAN+rVV10", "starting_structure": "a calculated one from the Alexandria database"}, "ground_state": {"method": "r²SCAN+rVV10", "program": "our DFT code", "energy_above_hull_meV_per_atom": 68, "magnetic_order": "none"}, "notes_on_the_results": {"notes": ["Aligned by the mean electrostatic potential, HSE06's valence-band top lies 0.28 eV below r²SCAN+rVV10's, and its conduction-band bottom 0.60 eV above r²SCAN+rVV10's, whose gap is 2.20 eV with the supercell's settings. These values leave out spin–orbit coupling, which hardly changes the ground state's gap. Unless it is said below, a deep level stays put while those edges move, so its depth changes by that edge's shift.", "The level (0/−2) takes more than one electron at once, but there the charge −1 lies 0.09 eV higher with its hole self-trapped (and its self-interaction taken out), so near that a negative U isn't shown.", "At a charge of −2, its 3 nearest O (at first 2.10 to 2.25 Å away) move about 0.25 Å outwards. At a charge of 0, its 3 nearest O (at first 2.10 to 2.25 Å away) move by 0.2 to 0.5 Å outwards. At a charge of +2, its 3 nearest O (at first 2.10 to 2.25 Å away) move by 0.2 to 0.4 Å outwards.", "These energies put the crystal 68 meV per atom above its competing phases of other formulas, so it is taken as level with them, which narrows the chemical potentials' range or fixes them.", "The following capture's numbers are only for information, and aren't settled, since one of its two states is never stable. At a charge of −1 the defect can capture an electron from the conduction-band bottom, which frees 2.35 eV. The atoms then move, by 3.3 amu^½ Å in mass-weighted distance, and give 0.96 eV to phonons, so the emission peaks at 1.39 eV. Of that relaxation, 0.25 eV is the correction for the cell's size, mostly for the ions' polarisation beyond it. The motion and its forces are only those within the cell. By the forces that set off that motion, the phonons' mean energy is 52 meV, and so the Huang–Rhys factor is 18. That makes the band 0.53 eV wide at half its height in the cold, and 0.60 eV at 300 K. The two states' parabolas cross 0.50 eV up, which is the classical barrier to capture without light. Any error in HSE06's gap passes into these energies. This capture is at the level (−1/−2), 0.73 eV above the valence-band top and 2.35 eV below the conduction-band bottom. That isn't among the levels above, since the state at a charge of −1 misses being stable by 0.09 eV where it comes nearest. In that state the hole traps itself. 40% of its orbital is on one Sn, with 24% in all on three O and 6% on one Ti nearby. The Sn's 4 bonds to O, of 2.09 to 2.46 Å, shorten by between 0.07 and 0.24 Å. The Sn moves 0.21 Å relative to those neighbours.", "At a charge of +2, but for the move of the valence-band top to HSE06's, holes are bound hardly more deeply than in the perfect crystal, if at all, and may lie on the host. So that charge isn't counted. Whether a charge more positive than 0 is stable isn't known, since that turns on an energy that this method can't give.", "These numbers aren't settled, and are only for information. With the Fermi level at the valence-band top, the formation energy came out at 1.78 eV at a charge of +2 and 2.27 eV at +1. Counted from the valence-band top, the runs put the level (+2/0) at 0.42 eV.", "With the Fermi level at the valence-band top, the formation energy is 3.53 eV at a charge of −1. By these runs that charge is never stable.", "O₂ is taken as no richer than at 1000 K and 1 bar, and all else is at 0 K. With the Fermi level less than 0.96 eV below the conduction-band bottom its energy is below zero, so it would form until it had pushed the Fermi level back. No growth is in equilibrium with so unstable a crystal. Its own atoms' chemical potentials are on average 0.07 eV higher than those that are used, and one element's may be many times that, which would shift the formation energies, but not the levels.", "The remaining notes are on the crystal's structure and ground state.", "Another structure of this formula, one from the Materials Project in space group R-3, lies 41 meV per atom below the crystal."], "on_the_method": {"known_error": "This sort of defect wasn't checked systematically, but donors' levels deeper than 0.1 eV were 0.4 eV from measured ones on average, and anion vacancies' 0.6 eV; formation energies were 0.5 eV off for Schottky and Frenkel pairs, nearly all in halides, and a like calculation of neutral oxygen vacancies was 0.8 eV off."}}, "run_times": {"this_property": ["Our DFT code, r²SCAN single point, 2 runs (10 atoms): 5 s (80 k-points) and 7 s (270 k-points) on 4 vCPUs (AMD EPYC).", "Our DFT code, r²SCAN single point with band energies, 2 runs (10 atoms, 80 k-points): 5 s (bands at 19 k-points) and 9 s (bands at 138 k-points) on 4 vCPUs (AMD EPYC).", "Our DFT code, HSE06 single point with band energies (10 atoms, 80 k-points, bands at 5 k-points): 61 s on 16 vCPUs (AMD EPYC).", "Our DFT code, r²SCAN single point with band energies (10 atoms, 128 k-points, bands at 4 k-points): 8 s on 4 vCPUs (AMD EPYC).", "Our DFT code, r²SCAN DFPT Γ-point phonons, permittivity and Born charges with their ground state (10 atoms, 96 k-points, further k-points of its own for the field's response): 33 s on 16 vCPUs (Intel Xeon).", "pydefect, finite-size charge corrections, 27 runs: 2 to 6 s each on 4 vCPUs (AMD EPYC), summing to 72 s.", "Its runs, timed or not, include those on the perfect crystal, and any on an element, but not those behind its hull of competing phases."]}}